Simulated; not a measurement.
{"formula": "KNbBr6", "space_group": "F-43m", "property": "effective masses", "method": {"name": "r²SCAN+rVV10 without spin–orbit coupling or phonons, as the bare bands' conductivity masses, averaged over each edge's carriers at 300 K", "program": "The DFT code and BoltzTraP2 26.3.1", "known_error": "In our tests against HSE06 with spin–orbit coupling, r²SCAN's mean masses were 8% off for the electrons of 12 semiconductors and 13% off for the holes of nine, which were mostly too light."}, "notes": ["The distance to the next band is the least at one k-point, among the states within 0.1 eV of the edge.", "Spin–orbit coupling splits a degenerate valence top, and in our tests on nine cubic crystals made the holes' density-of-states mass 1.8 times lighter.", "The remaining notes are on the crystal's structure and ground state.", "The gap of a halide in r²SCAN+rVV10 is typically 25 to 35% too narrow, by our tests."], "caution": "Some of these results are doubtful; see the notes after them.", "structure": {"cell": {"a": 10.338}, "sites": [["K", "4a", 0, 0, 0], ["Nb", "4c", 0.25, 0.25, 0.25], ["Br", "24g", 0.0058, 0.25, 0.25]], "relaxed_in": "r²SCAN+rVV10", "starting_structure": "a calculated one, made by putting other elements into a structure from the Materials Project or the Crystallography Open Database and relaxing it with the learned potential PET-OMat"}, "values": {"electron_mass_mₑ": 1.4, "electron_density_of_states_mass_mₑ": 6.1, "effective_density_of_conduction_states_at_300_K_per_cm3": 3.8e+20, "conduction_bottom_at": "X", "distance_to_the_next_conduction_band_eV": 0.0, "hole_mass_mₑ": 1.5, "hole_density_of_states_mass_mₑ": 6.5, "effective_density_of_valence_states_at_300_K_per_cm3": 4.2e+20, "valence_top_at": "Γ", "distance_to_the_next_valence_band_eV": 0.0}, "ground_state": {"method": "r²SCAN+rVV10", "program": "dft", "energy_above_hull_meV_per_atom": 28, "magnetic_order": "none"}, "notes_on_the_results": {"notes": ["Three bands meet at the valence top, to within 5 meV.", "With spin–orbit coupling the conduction bottom is at Γ, so the electrons' masses may differ from these.", "The remaining notes are on the crystal's structure and ground state.", "The crystal's relaxation began in space group R3m with 8 atoms in the primitive cell, and ended within 0.03 Å of the higher symmetry of space group F-43m.", "The crystal lies 28 meV per atom above another structure of this formula, one built by analogy with a form of TlNbBr₆, in space group C2/c."]}, "run_times": {"this_property": ["r²SCAN+rVV10 single point with band energies, 2 runs (8 atoms, 50 k-points): 9 s (bands at 1 k-point) and 13 s (bands at 32 k-points) on 4 vCPUs (AMD EPYC).", "r²SCAN+rVV10 single point with band energies, 4 runs (8 atoms, 50 k-points): from 11 s (bands at 177 k-points) to 24 s (bands at 320 k-points) on 16 vCPUs (AMD EPYC), summing to 71 s.", "BoltzTraP2, band interpolation and Boltzmann transport (8 atoms, 9 bands, 446 irreducible k-points): 7 s on 4 vCPUs (Intel Xeon).", "Together these used 21 vCPU-minutes."]}}